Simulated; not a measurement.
{"material": "amorphous SiO₂/largely crystalline HfO₂ with an oxide layer of 50% Al and 50% Lu", "family": "dipole layers between amorphous silica and largely crystalline hafnia", "design": {"dopant": "Al", "codopant": "Lu", "share": 50}, "added_cations_1e14_per_cm2": {"Al": 3.63, "Lu": 3.63}, "method": "Learned potentials made this structure. NEP89 quenched the two films, and PET-MAD relaxed them, and then, with every mass set to 25 u, melted the middle of the stack at 5000 K, held it at 3200 K for 4.5 ps, cooled it to 1400 K in 9 ps and then to 100 K, and relaxed it. r²SCAN at 500 eV (PAW, Γ point, dipole correction) then relaxed it for up to 12 steps, towards 0.12 eV/Å. Atoms tagged 0 stayed where the potentials put them, and those tagged 2 moved as one body. The undoped stacks' and crystalline oxides' values were calculated beforehand in the DFT code, with the same PAW files. A threshold shift is the vacuum step of a blank, which is the same stack with a layer of HfO₂, less this stack's.", "check_against_measurements": "This method missed its check: for six elements, differences between mean shifts were 0.32 V off, where 0.25 was allowed and predicting no change gives 0.44. That supports a large change's direction, and not its size. The other quantities are unchecked. Measured with Al alone, in other stacks: +40 mV for each 10¹⁴/cm² (Suarez-Segovia et al., IEEE Electron Device Letters), and +0.12 V for 0.56 nm of its oxide (Zheng et al., IEEE Transactions on Electron Devices, 2022). No measured shift was compared for Lu.", "limits": "There is no silicon channel, gate metal or fixed charge, and the layer was put at the interface by hand. The potentials have no explicit long-range electrostatics. PET-MAD's energies favour large dipoles more than r²SCAN's do, so it probably exaggerates differences between layers. The slab's free faces can set its gap. The melt's height is fixed by an assumed volume for each oxide, which the added thickness mostly repeats.", "note": "This is one small glass. Its step scatters from glass to glass by 0.6 to 1.2 V, depending on the layer, so only the mean of many is a prediction. A state's shares are as the DFT code divides it among the atoms, and another division would give other shares.", "zero_of_the_shifts": "The blank only adds HfO₂ to HfO₂, which should shift nothing, yet its vacuum step lies 0.26 ± 0.05 V from that of the stack with no layer, for an unknown cause. So the zero of these shifts is unsure by about that much, and those from the blank were mostly more negative than the measured ones. This layer's mean shift is negative from the blank and positive from the stack with no layer, so the calculation doesn't show which way it moves a threshold.", "threshold_shift_of_all_cells_V": {"mean": -0.135, "standard_error": 0.084, "cells": 128, "mean_from_the_stack_with_no_layer": 0.13}, "r2SCAN": {"vacuum_step_hafnia_less_silica_eV": -0.819, "slab_gap_eV": 4.339, "highest_filled_state_shares": {"O": 0.94, "Si": 0.0, "Hf": 0.04, "Lu": 0.01, "Al": 0.01}, "lowest_empty_state_shares": {"O": 0.65, "Si": 0.18, "Hf": 0.04, "Lu": 0.09, "Al": 0.04}, "threshold_shift_V": -0.675, "largest_force_left_eV_per_angstrom": 0.019, "dopants": {"Al": {"effective_coordination_number": 4.38, "oxygen_bond_angstrom": 1.805, "share_of_its_oxygens_on_Si": 0.29, "share_of_its_oxygens_on_Hf": 0.43}, "Lu": {"effective_coordination_number": 4.96, "oxygen_bond_angstrom": 2.203, "share_of_its_oxygens_on_Si": 0.42, "share_of_its_oxygens_on_Hf": 0.53}}, "Si_O_Si_bridges": 43, "oxygens_on_one_Si": 10, "O_O_bonds": 0}, "HSE06_on_that_structure": {"vacuum_step_hafnia_less_silica_eV": -0.91, "slab_gap_eV": 5.4}, "structure_from_the_learned_potentials": {"cell_angstrom": [10.5, 10.5, 29.0], "elements": "O Si Si O O Si Si O O Si O O Si O O O O O Si O O O O O O O O O Si O O Si O O O Si Si O O O Si O O O Si O O Si O O Si Si Si O Si O O O O Si O O Si Si Si O Si Si O O O O Hf Hf O Hf Hf O O O Hf Hf O O O O O O O O O O Hf O O O Hf Hf Hf O O O O O O Hf O Hf O O O O O O O O O Hf Hf Hf O O O Hf O O O Hf O O Hf Hf Hf O O Hf O O Hf O O Hf O Hf O Lu O Lu O Al O Al Al O O Al Lu O O O Lu O O O", "tags": "10001011111010010011000010101010111011110000100001011100011010100010011012111211221212221212222112122111222112121122222121111112121121222211112211111111111111111111", "positions_angstrom": [[10.392, 10.424, 10.256], [2.773, 7.508, 6.218], [5.548, 6.995, 7.022], [3.584, 1.217, 7.963], [2.565, 1.723, 10.442], [3.217, 6.475, 8.728], [9.712, 5.559, 10.727], [0.241, 0.055, 17.31], [4.375, 10.341, 10.16], [4.678, 10.198, 11.755], [8.352, 2.48, 9.327], [2.497, 7.604, 7.817], [10.481, 0.59, 15.786], [8.548, 8.969, 6.06], [0.393, 4.509, 6.796], [9.962, 9.644, 15.076], [6.854, 7.806, 7.534], [10.115, 5.268, 9.159], [3.868, 1.268, 9.549], [4.292, 8.708, 12.12], [9.142, 8.653, 8.63], [6.147, 5.694, 6.26], [2.276, 0.732, 5.83], [8.913, 0.657, 7.597], [9.151, 1.554, 15.662], [10.33, 0.14, 5.452], [1.011, 0.796, 12.427], [8.212, 4.478, 7.503], [0.188, 10.068, 11.815], [4.796, 1.503, 5.68], [9.37, 4.047, 11.291], [2.027, 4.667, 6.75], [2.839, 6.88, 10.3], [8.977, 10.081, 12.397], [5.131, 2.213, 9.929], [0.05, 9.358, 9.05], [5.408, 3.812, 9.748], [1.281, 1.349, 15.273], [6.281, 10.389, 12.159], [2.35, 3.063, 12.835], [6.69, 4.342, 6.961], [7.545, 0.778, 5.336], [4.416, 7.71, 6.065], [2.776, 3.269, 6.34], [7.675, 0.391, 11.539], [5.593, 3.934, 8.103], [2.401, 5.958, 5.782], [9.656, 5.201, 7.612], [9.346, 6.672, 7.001], [7.953, 1.961, 11.876], [8.824, 0.057, 6.065], [2.4, 1.642, 12.087], [1.423, 7.417, 10.954], [0.768, 8.071, 9.653], [1.202, 10.078, 6.158], [2.55, 5.073, 8.238], [4.798, 6.534, 8.382], [0.572, 6.117, 11.437], [4.293, 4.597, 10.548], [6.364, 1.635, 6.093], [6.808, 4.084, 10.594], [6.475, 1.238, 7.676], [8.13, 3.174, 10.768], [3.366, 1.736, 6.447], [7.773, 1.135, 8.659], [0.888, 9.844, 7.748], [4.404, 7.512, 13.2], [8.456, 7.984, 7.326], [6.737, 3.186, 5.848], [3.74, 0.778, 12.541], [7.594, 0.137, 9.946], [1.851, 8.677, 5.564], [1.241, 3.401, 19.325], [4.645, 2.172, 23.238], [9.287, 6.568, 16.07], [8.523, 3.337, 19.478], [1.079, 6.908, 19.619], [2.894, 1.024, 23.662], [0.699, 6.44, 17.748], [10.376, 4.253, 15.303], [2.892, 10.09, 22.135], [6.397, 10.088, 22.133], [10.181, 2.098, 19.509], [4.644, 3.425, 21.656], [5.458, 0.493, 16.842], [6.396, 8.715, 23.603], [9.895, 8.714, 23.614], [8.155, 8.677, 21.651], [1.12, 3.928, 17.434], [2.892, 6.276, 23.663], [8.779, 4.609, 17.908], [4.644, 0.7, 21.847], [9.892, 4.834, 22.139], [8.144, 5.953, 21.843], [6.395, 1.023, 23.661], [5.111, 1.86, 19.599], [7.877, 8.962, 19.512], [4.644, 7.423, 23.235], [7.411, 0.999, 16.723], [1.136, 8.677, 21.651], [8.147, 3.427, 21.654], [9.619, 10.015, 20.071], [6.238, 7.396, 19.218], [10.25, 4.811, 20.026], [1.143, 0.704, 21.846], [2.891, 4.836, 22.141], [4.643, 5.95, 21.848], [0.865, 0.146, 19.242], [3.882, 4.163, 14.808], [6.396, 3.465, 23.609], [2.985, 7.062, 19.762], [8.146, 0.704, 21.843], [5.642, 6.502, 12.736], [6.674, 4.544, 19.882], [1.143, 3.426, 21.659], [2.89, 8.716, 23.603], [6.394, 6.275, 23.662], [8.146, 2.17, 23.236], [6.394, 4.837, 22.138], [5.289, 3.862, 16.139], [4.645, 8.675, 21.651], [2.196, 1.657, 18.762], [2.926, 4.396, 19.962], [4.093, 0.831, 18.39], [8.763, 7.312, 18.761], [6.15, 9.839, 20.023], [5.295, 5.086, 17.81], [8.146, 7.423, 23.234], [7.072, 5.012, 15.99], [9.89, 3.463, 23.613], [5.615, 8.997, 16.138], [4.489, 8.342, 19.596], [1.141, 7.424, 23.236], [7.545, 2.13, 18.326], [9.891, 6.271, 23.663], [9.894, 10.085, 22.136], [9.894, 1.02, 23.664], [1.142, 5.951, 21.847], [4.78, 3.774, 19.359], [6.794, 7.416, 16.432], [3.015, 10.066, 19.906], [7.18, 6.017, 17.998], [2.894, 3.465, 23.614], [1.143, 2.17, 23.241], [1.002, 8.673, 12.032], [8.42, 3.592, 14.832], [4.637, 8.23, 14.643], [9.951, 8.295, 17.177], [8.444, 6.495, 11.097], [10.266, 5.166, 16.892], [7.136, 10.017, 15.095], [8.456, 9.372, 14.152], [7.798, 6.467, 15.132], [4.165, 2.82, 17.469], [8.056, 9.739, 17.66], [7.435, 6.495, 12.53], [3.753, 4.728, 12.596], [4.296, 9.092, 17.75], [7.913, 5.266, 13.672], [6.645, 2.524, 15.49], [1.794, 3.341, 15.388], [7.929, 7.751, 13.774], [0.883, 8.673, 18.823], [3.082, 6.601, 13.097]]}, "structure_after_r2SCAN": {"cell_angstrom": [10.5, 10.5, 29.0], "elements": "O Si Si O O Si Si O O Si O O Si O O O O O Si O O O O O O O O O Si O O Si O O O Si Si O O O Si O O O Si O O Si O O Si Si Si O Si O O O O Si O O Si Si Si O Si Si O O O O Hf Hf O Hf Hf O O O Hf Hf O O O O O O O O O O Hf O O O Hf Hf Hf O O O O O O Hf O Hf O O O O O O O O O Hf Hf Hf O O O Hf O O O Hf O O Hf Hf Hf O O Hf O O Hf O O Hf O Hf O Lu O Lu O Al O Al Al O O Al Lu O O O Lu O O O", "tags": "10001011111010010011000010101010111011110000100001011100011010100010011012111211221212221212222112122111222112121122222121111112121121222211112211111111111111111111", "positions_angstrom": [[10.459, 10.452, 10.219], [2.773, 7.508, 6.218], [5.548, 6.995, 7.022], [3.584, 1.217, 7.963], [2.619, 1.654, 10.423], [3.217, 6.475, 8.728], [9.747, 5.517, 10.71], [0.658, -0.294, 17.008], [4.449, 10.289, 10.096], [4.751, 10.097, 11.689], [8.359, 2.477, 9.317], [2.497, 7.604, 7.817], [10.906, 0.265, 15.495], [8.548, 8.969, 6.06], [0.393, 4.509, 6.796], [10.365, 9.346, 14.748], [6.854, 7.806, 7.534], [10.115, 5.268, 9.159], [3.923, 1.224, 9.533], [4.434, 8.577, 11.988], [9.142, 8.653, 8.63], [6.147, 5.694, 6.26], [2.276, 0.732, 5.83], [8.913, 0.657, 7.597], [9.59, 1.241, 15.362], [10.33, 0.14, 5.452], [1.033, 0.805, 12.381], [8.212, 4.478, 7.503], [0.257, 10.057, 11.764], [4.796, 1.503, 5.68], [9.45, 3.984, 11.255], [2.027, 4.667, 6.75], [2.835, 6.872, 10.289], [9.068, 9.996, 12.301], [5.178, 2.177, 9.923], [0.05, 9.358, 9.05], [5.444, 3.775, 9.74], [1.734, 1.007, 15.023], [6.326, 10.366, 12.128], [2.498, 2.96, 12.809], [6.69, 4.342, 6.961], [7.545, 0.778, 5.336], [4.416, 7.71, 6.065], [2.776, 3.269, 6.34], [7.733, 0.343, 11.538], [5.593, 3.934, 8.103], [2.401, 5.958, 5.782], [9.656, 5.201, 7.612], [9.346, 6.672, 7.001], [8.061, 1.912, 11.89], [8.824, 0.057, 6.065], [2.477, 1.545, 12.059], [1.423, 7.402, 10.927], [0.743, 8.046, 9.634], [1.202, 10.078, 6.158], [2.55, 5.073, 8.238], [4.798, 6.534, 8.382], [0.572, 6.117, 11.444], [4.312, 4.577, 10.48], [6.364, 1.635, 6.093], [6.827, 4.021, 10.634], [6.475, 1.238, 7.676], [8.175, 3.139, 10.775], [3.366, 1.736, 6.447], [7.773, 1.135, 8.659], [0.888, 9.844, 7.748], [4.551, 7.412, 13.104], [8.456, 7.984, 7.326], [6.737, 3.186, 5.848], [3.768, 0.619, 12.498], [7.63, 0.133, 9.939], [1.851, 8.677, 5.564], [1.73, 3.031, 19.045], [5.153, 1.817, 22.926], [9.722, 6.245, 15.756], [9.023, 3.006, 19.191], [1.574, 6.538, 19.291], [3.402, 0.668, 23.35], [1.169, 6.094, 17.415], [10.762, 3.908, 15.014], [3.4, 9.734, 21.823], [6.905, 9.733, 21.821], [10.657, 1.753, 19.225], [5.152, 3.07, 21.344], [5.93, 0.182, 16.637], [6.905, 8.36, 23.291], [10.403, 8.359, 23.302], [8.664, 8.322, 21.34], [1.52, 3.589, 17.171], [3.4, 5.921, 23.352], [9.263, 4.296, 17.656], [5.153, 0.345, 21.536], [10.4, 4.479, 21.827], [8.652, 5.598, 21.532], [6.904, 0.668, 23.349], [5.6, 1.535, 19.321], [8.36, 8.628, 19.193], [5.152, 7.067, 22.923], [7.854, 0.708, 16.449], [1.644, 8.321, 21.34], [8.655, 3.072, 21.343], [10.107, 9.662, 19.75], [6.738, 7.053, 18.97], [10.766, 4.473, 19.722], [1.652, 0.349, 21.534], [3.399, 4.481, 21.83], [5.151, 5.595, 21.537], [1.34, -0.22, 18.928], [4.29, 3.93, 14.6], [6.904, 3.109, 23.298], [3.478, 6.693, 19.436], [8.655, 0.348, 21.531], [5.738, 6.355, 12.617], [7.174, 4.214, 19.582], [1.651, 3.07, 21.347], [3.398, 8.361, 23.291], [6.902, 5.92, 23.35], [8.655, 1.815, 22.925], [6.902, 4.482, 21.826], [5.738, 3.553, 15.879], [5.154, 8.32, 21.34], [2.665, 1.297, 18.452], [3.413, 4.039, 19.653], [4.574, 0.476, 18.158], [9.248, 6.989, 18.431], [6.64, 9.513, 19.702], [5.754, 4.765, 17.534], [8.654, 7.067, 22.922], [7.577, 4.635, 15.777], [10.398, 3.107, 23.301], [6.07, 8.702, 15.937], [4.983, 7.97, 19.314], [1.649, 7.068, 22.924], [8.016, 1.838, 18.036], [10.399, 5.916, 23.352], [10.403, 9.729, 21.825], [10.402, 0.664, 23.352], [1.65, 5.596, 21.536], [5.269, 3.438, 19.068], [7.172, 7.049, 16.168], [3.518, 9.711, 19.629], [7.653, 5.663, 17.749], [3.402, 3.11, 23.302], [1.652, 1.814, 22.929], [1.095, 8.679, 11.983], [8.815, 3.264, 14.444], [4.904, 8.123, 14.502], [10.455, 7.944, 16.863], [8.442, 6.42, 10.941], [10.682, 4.827, 16.599], [7.495, 9.764, 14.841], [8.793, 9.075, 13.963], [8.186, 6.139, 14.906], [4.638, 2.49, 17.185], [8.486, 9.396, 17.326], [7.504, 6.313, 12.399], [3.895, 4.659, 12.557], [4.762, 8.757, 17.503], [8.079, 5.011, 13.414], [7.068, 2.199, 15.186], [2.21, 3.013, 15.183], [8.214, 7.482, 13.59], [1.386, 8.315, 18.509], [3.211, 6.526, 13.098]]}, "run_times": ["melt and quench of 2 cells with the learned potential PET-MAD, 64 runs (164 atoms): 1,995 to 9,779 s each on 4 vCPUs (AMD EPYC, Intel Xeon).", "r²SCAN relaxation, 128 runs (164 atoms): 112 to 1,323 s each on 16 vCPUs (AMD EPYC, Intel Xeon).", "HSE06 single point, 4 runs (164 atoms): 465 to 847 s each on 16 vCPUs (AMD EPYC, Intel Xeon)."]}